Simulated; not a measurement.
{"material": "amorphous SiO₂/largely crystalline HfO₂ with an oxide layer of 75% Dy and 25% Lu", "family": "dipole layers between amorphous silica and largely crystalline hafnia", "design": {"dopant": "Dy", "codopant": "Lu", "share": 25}, "added_cations_1e14_per_cm2": {"Dy": 5.44, "Lu": 1.81}, "method": "Learned potentials made this structure. NEP89 quenched the two films, and PET-MAD relaxed them, and then, with every mass set to 25 u, melted the middle of the stack at 5000 K, held it at 3200 K for 4.5 ps, cooled it to 1400 K in 9 ps and then to 100 K, and relaxed it. r²SCAN in our DFT code at 500 eV (PAW, Γ point, dipole correction) then relaxed it for up to 12 steps, towards 0.12 eV/Å. Atoms tagged 0 stayed where the potentials put them, and those tagged 2 moved as one body. The undoped stacks' and crystalline oxides' values were calculated beforehand in our DFT code, with the same PAW files. A threshold shift is the vacuum step of a blank, which is the same stack with a layer of HfO₂, less this stack's. The learned potential is poor for open 4f shells, so it melted Y in place of Dy, and only the DFT relaxation tells the two apart. There Dy is trivalent, with its 4f electrons held in the core, so their levels are left out of the gap.", "check_against_measurements": "This method missed its check: for six elements, differences between mean shifts were 0.32 V off, where 0.25 was allowed and predicting no change gives 0.44. That supports a large change's direction, and not its size. The other quantities are unchecked. Measured with Dy alone, in other stacks: about −0.25 V from a 1 nm cap, of which an unknown share reached the interface (Van Elshocht et al., Journal of Vacuum Science and Technology B 27, 209, 2009). No measured shift was compared for Lu.", "limits": "There is no silicon channel, gate metal or fixed charge, and the layer was put at the interface by hand. The potentials have no explicit long-range electrostatics. PET-MAD's energies favour large dipoles more than r²SCAN's do, so it probably exaggerates differences between layers. The slab's free faces can set its gap. The melt's height is fixed by an assumed volume for each oxide, which the added thickness mostly repeats.", "note": "This is one small glass. Its step scatters from glass to glass by 0.6 to 1.2 V, depending on the layer, so only the mean of many is a prediction. A state's shares are as our DFT code divides it among the atoms, and another division would give other shares.", "caution": "Some of these results are doubtful; see the notes after them.", "zero_of_the_shifts": "The blank only adds HfO₂ to HfO₂, which should shift nothing, yet its vacuum step lies 0.26 ± 0.05 V from that of the stack with no layer, for an unknown cause. So the zero of these shifts is unsure by about that much, and those from the blank were mostly more negative than the measured ones.", "threshold_shift_of_all_cells_V": {"mean": -0.38, "standard_error": 0.07, "cells": 128, "mean_from_the_stack_with_no_layer": -0.116}, "r2SCAN": {"vacuum_step_hafnia_less_silica_eV": -2.311, "slab_gap_eV": 3.757, "highest_filled_state_shares": {"O": 0.95, "Si": 0.03, "Hf": 0.0, "Dy": 0.02, "Lu": 0.0}, "lowest_empty_state_shares": {"O": 0.38, "Si": 0.0, "Hf": 0.61, "Dy": 0.0, "Lu": 0.0}, "threshold_shift_V": 0.456, "largest_force_left_eV_per_angstrom": 0.731, "dopants": {"Dy": {"effective_coordination_number": 5.1, "oxygen_bond_angstrom": 2.268, "share_of_its_oxygens_on_Si": 0.62, "share_of_its_oxygens_on_Hf": 0.5}, "Lu": {"effective_coordination_number": 6.14, "oxygen_bond_angstrom": 2.212, "share_of_its_oxygens_on_Si": 0.09, "share_of_its_oxygens_on_Hf": 0.91}}, "Si_O_Si_bridges": 40, "oxygens_on_one_Si": 16, "O_O_bonds": 0}, "structure_from_the_learned_potentials": {"cell_angstrom": [10.5, 10.5, 29.0], "elements": "O O O O O O O O O O Si O O Si O Si O Si Si Si O O Si O Si Si O O O O O O O O O Si Si Si Si O O O O Si Si Si Si O O O O O O Si O Si Si Si O Si Si O O O Si O O O O O O O Hf O O Hf O O O Hf Hf O Hf O Hf Hf Hf Hf O Hf O O Hf O O O Hf Hf Hf O O O O O O O O O O O O Hf Hf O Hf Hf O O O Hf O O Hf O O O O O Hf O O O O O O Hf O O Hf O O O O Hf O O Dy O Dy Dy Lu Dy Dy O O Dy Lu O O O O O O O", "tags": "00000010100110011001011100111000000101111111001101010010101110101011111111121122221111221121212211222221111222121122121111112121212212212211222211111111111111111111", "positions_angstrom": [[5.554, 1.892, 6.139], [6.562, 4.452, 5.631], [10.26, 9.547, 7.576], [0.335, 1.472, 8.695], [4.855, 10.169, 7.504], [3.696, 0.195, 5.163], [9.539, 5.125, 10.192], [0.95, 10.071, 5.25], [3.696, 3.953, 18.8], [6.982, 8.707, 7.604], [5.445, 3.518, 6.433], [3.008, 7.775, 13.76], [2.055, 3.712, 16.612], [2.313, 3.588, 6.067], [0.058, 5.784, 7.842], [4.808, 6.661, 9.778], [2.94, 5.651, 12.229], [0.138, 5.9, 6.228], [1.889, 1.726, 8.299], [3.991, 6.846, 12.697], [4.656, 7.613, 8.409], [0.285, 8.152, 12.402], [4.975, 3.779, 17.771], [7.636, 3.594, 9.667], [2.177, 0.62, 5.623], [10.296, 10.442, 8.905], [7.884, 4.686, 12.101], [1.846, 8.109, 16.034], [9.22, 2.518, 11.228], [8.821, 9.131, 5.546], [3.919, 3.954, 5.975], [5.776, 3.847, 8.023], [0.394, 7.495, 5.878], [2.238, 0.575, 7.231], [6.264, 9.827, 5.363], [5.731, 10.461, 11.239], [7.304, 8.705, 5.991], [3.1, 1.734, 11.175], [10.457, 8.255, 10.811], [5.187, 6.45, 13.685], [8.8, 0.363, 9.461], [6.227, 5.856, 9.799], [4.536, 7.4, 11.24], [2.887, 4.744, 10.839], [7.601, 5.665, 6.073], [6.919, 4.729, 8.827], [8.425, 1.03, 10.877], [1.825, 1.536, 12.144], [7.612, 5.646, 7.696], [3.687, 5.515, 9.666], [9.173, 5.46, 5.627], [9.065, 0.255, 12.152], [2.057, 3.175, 7.614], [10.387, 9.056, 6.034], [0.526, 9.636, 10.102], [5.102, 0.3, 6.019], [8.278, 4.915, 13.652], [5.566, 8.991, 8.369], [1.434, 4.58, 10.115], [3.247, 8.592, 15.224], [8.627, 4.006, 10.854], [7.103, 7.134, 5.536], [6.27, 9.534, 12.429], [1.957, 2.213, 5.2], [0.372, 5.64, 9.445], [1.336, 4.87, 5.717], [5.714, 9.561, 9.863], [0.751, 5.584, 15.242], [3.514, 3.32, 11.243], [0.755, 7.099, 9.982], [2.793, 1.503, 9.593], [6.834, 1.174, 10.994], [6.398, 2.601, 15.28], [10.28, 1.826, 18.224], [8.373, 6.888, 20.174], [1.38, 7.187, 22.305], [3.228, 9.206, 18.513], [8.475, 3.326, 16.387], [8.38, 5.822, 23.781], [10.13, 4.522, 23.41], [4.882, 1.938, 22.308], [4.882, 5.819, 23.777], [10.462, 3.811, 15.798], [8.514, 4.441, 19.734], [8.551, 10.271, 16.117], [1.279, 8.307, 18.282], [6.628, 9.771, 23.407], [6.633, 4.526, 23.408], [4.728, 2.388, 14.395], [6.768, 0.442, 19.643], [6.629, 8.298, 22.015], [10.325, 4.267, 17.928], [1.379, 1.936, 22.309], [10.164, 7.033, 18.179], [1.379, 8.627, 23.83], [8.378, 0.569, 23.784], [6.819, 5.596, 19.708], [10.053, 0.344, 19.637], [10.128, 9.773, 23.408], [3.131, 3.048, 22.023], [10.13, 3.048, 22.022], [8.377, 8.628, 23.827], [4.884, 3.378, 23.834], [9.99, 9.617, 17.737], [1.458, 1.71, 20.197], [1.359, 4.43, 19.938], [8.456, 9.716, 19.972], [4.877, 0.569, 23.78], [10.13, 8.298, 22.018], [3.13, 8.299, 22.018], [2.662, 1.392, 17.92], [8.38, 7.186, 22.302], [1.491, 2.974, 18.496], [1.183, 9.68, 19.77], [4.879, 7.187, 22.303], [3.131, 4.522, 23.41], [9.547, 3.899, 13.895], [1.381, 5.818, 23.778], [6.347, 3.861, 18.669], [8.536, 2.921, 18.325], [0.732, 2.086, 15.082], [3.371, 10.149, 15.191], [2.973, 5.633, 19.781], [1.389, 7.008, 20.134], [8.381, 3.379, 23.834], [8.397, 1.786, 20.191], [10.127, 5.77, 21.822], [6.997, 4.473, 14.574], [8.38, 1.936, 22.309], [2.76, 6.613, 18.034], [1.38, 3.376, 23.837], [3.123, 0.52, 21.823], [6.736, 6.614, 17.979], [3.13, 5.771, 21.823], [10.126, 0.52, 21.824], [3.028, 0.39, 19.613], [4.88, 8.627, 23.831], [6.627, 0.521, 21.823], [10.169, 5.635, 19.619], [4.866, 6.558, 20.024], [1.377, 0.568, 23.782], [6.632, 5.77, 21.82], [6.633, 3.049, 22.02], [3.129, 9.774, 23.408], [8.854, 8.169, 10.771], [5.118, 2.404, 16.941], [10.468, 1.711, 13.078], [4.318, 0.717, 11.519], [8.226, 8.766, 12.705], [6.378, 6.517, 15.49], [8.244, 8.236, 18.436], [0.266, 7.581, 14.411], [3.098, 1.72, 15.646], [8.484, 6.515, 14.049], [6.167, 9.235, 18.907], [2.806, 5.726, 16.033], [4.815, 7.878, 18.172], [9.558, 9.416, 14.639], [7.528, 1.03, 14.961], [4.907, 4.987, 16.652], [7.508, 8.65, 16.349], [4.872, 1.23, 20.053], [4.428, 7.722, 16.004], [7.649, 1.032, 17.855]]}, "structure_after_r2SCAN": {"cell_angstrom": [10.5, 10.5, 29.0], "elements": "O O O O O O O O O O Si O O Si O Si O Si Si Si O O Si O Si Si O O O O O O O O O Si Si Si Si O O O O Si Si Si Si O O O O O O Si O Si Si Si O Si Si O O O Si O O O O O O O Hf O O Hf O O O Hf Hf O Hf O Hf Hf Hf Hf O Hf O O Hf O O O Hf Hf Hf O O O O O O O O O O O O Hf Hf O Hf Hf O O O Hf O O Hf O O O O O Hf O O O O O O Hf O O Hf O O O O Hf O O Dy O Dy Dy Lu Dy Dy O O Dy Lu O O O O O O O", "tags": "00000010100110011001011100111000000101111111001101010010101110101011111111121122221111221121212211222221111222121122121111112121212212212211222211111111111111111111", "positions_angstrom": [[5.554, 1.892, 6.139], [6.562, 4.452, 5.631], [10.26, 9.547, 7.576], [0.335, 1.472, 8.695], [4.855, 10.169, 7.504], [3.696, 0.195, 5.163], [9.676, 5.079, 10.211], [0.95, 10.071, 5.25], [4.167, 3.909, 18.512], [6.982, 8.707, 7.604], [5.445, 3.518, 6.433], [3.188, 7.837, 13.609], [2.57, 3.81, 16.244], [2.313, 3.588, 6.067], [0.058, 5.784, 7.842], [4.851, 6.63, 9.749], [2.896, 5.628, 12.132], [0.138, 5.9, 6.228], [1.889, 1.726, 8.299], [4.018, 6.721, 12.621], [4.656, 7.613, 8.409], [0.441, 8.12, 12.269], [5.441, 3.812, 17.476], [7.738, 3.589, 9.58], [2.177, 0.62, 5.623], [10.296, 10.442, 8.905], [7.976, 4.662, 12.002], [2.285, 8.341, 15.874], [9.252, 2.44, 11.221], [8.821, 9.131, 5.546], [3.919, 3.954, 5.975], [5.776, 3.847, 8.023], [0.394, 7.495, 5.878], [2.238, 0.575, 7.231], [6.264, 9.827, 5.363], [5.787, 10.416, 11.241], [7.304, 8.705, 5.991], [3.128, 1.654, 11.166], [10.585, 8.191, 10.692], [4.973, 6.093, 13.744], [8.777, 0.349, 9.375], [6.273, 5.845, 9.816], [4.643, 7.317, 11.247], [2.929, 4.665, 10.778], [7.601, 5.665, 6.073], [6.919, 4.729, 8.827], [8.428, 1.009, 10.798], [1.879, 1.398, 12.153], [7.612, 5.646, 7.696], [3.76, 5.46, 9.642], [9.173, 5.46, 5.627], [9.092, 0.115, 11.955], [2.057, 3.175, 7.614], [10.387, 9.056, 6.034], [0.582, 9.615, 10.042], [5.102, 0.3, 6.019], [8.576, 4.988, 13.461], [5.566, 8.991, 8.369], [1.518, 4.486, 10.001], [3.648, 8.731, 14.979], [8.735, 3.939, 10.781], [7.103, 7.134, 5.536], [6.398, 9.472, 12.395], [1.957, 2.213, 5.2], [0.466, 5.587, 9.399], [1.336, 4.87, 5.717], [5.747, 9.524, 9.868], [1.214, 5.752, 14.951], [3.536, 3.254, 11.268], [0.921, 7.041, 9.91], [2.808, 1.481, 9.581], [6.843, 1.164, 10.972], [6.84, 2.648, 14.992], [10.747, 1.884, 17.889], [8.883, 6.921, 19.787], [1.9, 7.167, 21.928], [3.789, 9.219, 18.277], [8.924, 3.462, 16.098], [8.9, 5.801, 23.404], [10.651, 4.502, 23.033], [5.403, 1.918, 21.931], [5.403, 5.798, 23.4], [10.903, 3.954, 15.462], [9.023, 4.48, 19.394], [9.04, 10.415, 15.824], [1.852, 8.293, 17.978], [7.149, 9.75, 23.03], [7.153, 4.505, 23.031], [5.219, 2.4, 14.054], [7.264, 0.458, 19.266], [7.149, 8.278, 21.638], [10.822, 4.332, 17.582], [1.9, 1.916, 21.932], [10.691, 7.1, 17.818], [1.899, 8.607, 23.453], [8.898, 0.548, 23.407], [7.337, 5.634, 19.334], [10.541, 0.368, 19.26], [10.648, 9.752, 23.031], [3.651, 3.027, 21.646], [10.651, 3.028, 21.645], [8.897, 8.607, 23.45], [5.404, 3.358, 23.457], [10.368, 9.735, 17.366], [1.97, 1.744, 19.82], [1.856, 4.454, 19.564], [8.944, 9.736, 19.606], [5.397, 0.548, 23.403], [10.651, 8.277, 21.641], [3.65, 8.279, 21.641], [3.132, 1.409, 17.519], [8.9, 7.166, 21.926], [1.977, 3.009, 18.104], [1.676, 9.723, 19.376], [5.4, 7.166, 21.926], [3.652, 4.502, 23.033], [9.875, 4.031, 13.655], [1.901, 5.797, 23.401], [6.82, 3.89, 18.368], [9.02, 2.982, 17.991], [1.076, 2.177, 14.918], [3.805, 10.269, 14.841], [3.484, 5.63, 19.401], [1.912, 7.01, 19.782], [8.901, 3.359, 23.457], [8.884, 1.791, 19.82], [10.648, 5.749, 21.445], [7.322, 4.564, 14.433], [8.901, 1.915, 21.933], [3.286, 6.651, 17.683], [1.9, 3.356, 23.46], [3.643, 0.5, 21.446], [7.261, 6.648, 17.57], [3.65, 5.751, 21.446], [10.646, 0.5, 21.448], [3.529, 0.449, 19.229], [5.4, 8.606, 23.454], [7.148, 0.5, 21.446], [10.682, 5.663, 19.241], [5.392, 6.562, 19.665], [1.897, 0.547, 23.405], [7.152, 5.75, 21.443], [7.153, 3.029, 21.644], [3.649, 9.753, 23.031], [8.984, 8.046, 10.676], [5.546, 2.462, 16.611], [10.502, 1.362, 13.138], [4.354, 0.638, 11.509], [8.397, 8.698, 12.584], [6.75, 6.554, 15.261], [8.761, 8.276, 18.034], [0.672, 7.795, 14.285], [3.486, 1.831, 15.237], [8.719, 6.598, 13.844], [6.712, 9.268, 18.452], [3.355, 5.768, 15.565], [5.31, 7.884, 17.844], [10.222, 9.905, 14.302], [8.154, 1.222, 14.554], [5.35, 5.086, 16.452], [8.098, 8.69, 15.849], [5.382, 1.253, 19.696], [4.89, 7.9, 15.688], [8.068, 1.129, 17.468]]}, "notes_on_the_results": {"known_limit": "Where our DFT code holds a lanthanide's 4f shell in the core, it uses pslibrary's PAW files with an added f projector. That projector was set by agreement with VASP, so a repeat in VASP isn't wholly independent. "}, "run_times": ["melt and quench of 2 cells with the learned potential PET-MAD, 64 runs (164 atoms): 1,991 to 6,834 s each on 4 vCPUs (AMD EPYC, Intel Xeon).", "r²SCAN relaxation in our DFT code, 128 runs (164 atoms): 151 to 884 s each on 16 vCPUs (AMD EPYC, Intel Xeon).", "HSE06 single point in our DFT code, 4 runs (164 atoms): 485 to 964 s each on 16 vCPUs (AMD EPYC, Intel Xeon)."]}